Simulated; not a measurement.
{"formula": "Y3SbS", "space_group": "Pnma", "property": "magnetic ground state among collinear orders", "method": {"name": "r²SCAN+rVV10", "program": "dft", "known_error": "On metals with no moment on V to Ni or in an f shell in our tests, it told rightly whether a magnet has a net moment or is an antiferromagnet in 4 of 7, gave moments to 7 of 18 that have no magnetic order, and made weak magnets' moments several times too large. Its competing phases and elements may have used any of our builds. Put on one zero, their energies agreed within 0.13 meV per atom in nine of ten, but about one magnetic run in fifty ended in another state."}, "notes": ["The moments are spins alone, and a site's is that within a sphere whose radius is about 0.4 of its atom's shortest bond.", "A label such as Y2 counts that element's sites, in the structure's order.", "The values with spin–orbit coupling rest on a further run, with no atom moved and the spins started along c. All the others leave it out.", "The polarisation is averaged over about 0.1 eV.", "r²SCAN+rVV10 can give a metal moments that are too large, or that the real one lacks, and can choose the wrong order."], "caution": "Some of these results are doubtful; see the notes after them.", "values": {"magnetic_order": "ferromagnetic", "kind_of_order_is_decided_in_this_method": false, "net_moment_μB_per_formula_unit": 0.46, "magnetisation_T": 0.042, "site_moments_μB": {"Y2": 0.14}, "spin_polarisation_at_fermi_level_percent": 17, "with_spin_orbit": {"net_spin_moment_μB_per_formula_unit": 0.46}, "without_it_on_the_same_k_points": {"net_spin_moment_μB_per_formula_unit": 0.46}, "list_of_orders": [{"order": "parallel spins", "energy_meV_per_magnetic_atom": 0}, {"order": "spins opposed in all of the Y2–Y2 pairs at 7.62 Å", "energy_meV_per_magnetic_atom": 1.3}, {"order": "parallel spins with another filling of the orbitals", "energy_meV_per_magnetic_atom": 9.9}, {"order": "no moments", "energy_meV_per_magnetic_atom": 26}]}, "structure": {"cell": {"a": 8.634, "b": 4.077, "c": 14.368}, "sites": [["Y", "4c", 0.0249, 0.25, 0.1121], ["Y", "4c", 0.1616, 0.25, 0.5137], ["Y", "4c", 0.3006, 0.25, 0.7828], ["Sb", "4c", 0.424, 0.25, 0.1741], ["S", "4c", 0.1619, 0.25, 0.9461]], "relaxed_in": "r²SCAN+rVV10", "starting_structure": "a calculated one from the Alexandria database"}, "ground_state": {"method": "r²SCAN+rVV10", "program": "dft", "energy_above_hull_meV_per_atom": 30}, "notes_on_the_results": {"notes": ["By their coarse meshes of k-points, the list's energies can be several meV off.", "The crystal lies 30 meV per atom above another structure of this formula, one built by analogy with a form of Y₃CSb, in space group Cmcm.", "The magnetic order is undecided, since the lowest states are too close to rank with confidence. One of them has opposed spins and no net moment, and the values are for another.", "No state is clearly lower than this one, of those found from 11 collinear starts. The list's distances and energies, per magnetic atom, are from rougher runs with fewer k-points, on the structure relaxed from parallel spins. With the full k-points, and relaxed only where that promised a gain, the best other state lies 1.8 meV per magnetic atom higher. Most of the moment lies outside the spheres of the atoms that count as magnetic, so these energies aren't couplings between those atoms' spins. One rougher run, whose opposed spins are slight within the atomic spheres, ended 1.4 meV per magnetic atom above parallel spins, and isn't counted among the other states. The atoms that count as magnetic here are 1/3 of the Y."]}}